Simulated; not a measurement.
{"formula": "SrRuO3", "space_group": "I4/mcm", "property": "dilute substitutional solute", "of": {"solute": "Nb"}, "method": {"name": "r²SCAN supercell, relaxed in a fixed cell and corrected for its strain", "program": "dft", "known_error": "In pure non-magnetic metals, plain r²SCAN missed 22 measured heats of solution by 0.13 eV on average and up to 0.5, 32 changes of volume by 0.6 Å³ and up to 3.8, with transition metals' the worst, and 18 bindings with a vacancy by 0.07 eV and up to 0.2, and all three heats at saturation were 0.3 to 0.7 eV too high; no compound was checked; no magnet was checked in this functional."}, "notes": ["One atom of Nb took the place of one of Ru or Sr or O in a ferromagnetic supercell of 60 atoms that repeats every 9.6 Å, and the atoms were relaxed in the fixed cell. Each of four unlike sites was calculated.", "An element's sites are numbered in the order in which the structure lists them.", "The remaining notes are on the crystal's structure and ground state.", "A real form can lie above another if it is made at high pressure or temperature. DFT can also misrank two forms, as r²SCAN puts rutile above anatase, and hcp Co above bcc.", "Without a U, r²SCAN can turn an insulating oxide or halide with moments into a metal.", "r²SCAN can give a metal moments that are too large, or that the real one lacks, and can choose the wrong order."], "caution": "The crystal's structure or ground state is in some doubt; see the notes after the results.", "structure": {"cell": {"a": 5.519, "c": 7.965}, "sites": [["Sr", "4b", 0, 0.5, 0.25], ["Ru", "4c", 0, 0, 0], ["O", "4a", 0, 0, 0.25], ["O", "8h", 0.2059, 0.7059, 0]], "relaxed_in": "r²SCAN", "starting_structure": "a calculated one from the Materials Project"}, "values": {"replaces": "Ru", "heat_of_solution_from_its_element_eV": -7.68, "chemical_potential_of_the_replaced_atom_for_that_heat_from_its_element_eV": -1.12, "heat_of_solution_at_saturation_eV": -0.06, "change_of_volume_Å3_per_solute_atom": 4.0}, "ground_state": {"method": "r²SCAN", "program": "dft", "energy_above_hull_meV_per_atom": 6, "magnetic_order": "ferromagnetic"}, "notes_on_the_results": {"notes": ["Its heat of solution on Ru is −7.68 eV, counted from bcc Nb (space group Im-3m), so dissolving it gives off heat. That is for the growth of the host that favours the solute most, with a chemical potential, counted from the element at 0 K, of −1.12 eV for Ru, in equilibrium with solid Sr₅Ru₄O₁₅ (structure by analogy). The heat would be −3.20 eV on Sr, 3.00 eV on O1 and 3.58 eV on O2, in the growth that favours each. So those differences needn't be site preferences. The Nb prefers the site of Ru to that of Sr by 4.48 eV where the host is grown poorest in Ru or Sr, and the site of Ru to that of Sr by 4.32 eV where it is poorest in O. At saturation the heat on Ru is −0.06 eV, with chemical potentials, counted from the elements at 0 K, of −6.51 eV for Nb and 0.00 eV for Ru, in equilibrium with elemental Ru and solid Sr₅Nb₄O₁₅ from the Materials Project. With little or no cost even then, it may dissolve far beyond the dilute limit, or form a compound that isn't listed.", "With the Nb on Ru, relaxing moves the nearest atoms: 6 O by 0.01 Å inwards. The Nb stays on the site, and as nearest neighbours has 6 O at 1.97 Å. By the cell's stress and the host's bulk modulus, each atom of Nb would swell the crystal by 4.0 Å³, or 33% of a mean atom's volume. The solute is set against the supercell relaxed without it, which lies 0.08 eV under the undistorted crystal. The Nb has next to no moment. It changes the crystal's net moment by −3.10 μB.", "On Sr the Nb would change the volume by −4.5 Å³, and has 12 O at 1.98 to 3.44 Å and 4 Ru at 3.19 Å. On O1 it would change the volume by +23.0 Å³, ends 1.04 Å off the site, and has 2 O at 1.86 to 1.91 Å.", "With the Nb on O2, a check fails. One Sr lies 6.2 Å away, about as far as the supercell reaches, yet its bond to one O, which is 4.6 Å from the defect, goes from 3.03 to 2.66 Å. So the distortion may be that of the defect and its copies together, and a lone one's may differ. That bears only on a much dearer site's figure.", "No site between the atoms was calculated. Each cell was relaxed again after the Nb had been pushed 0.3 Å off its place, so that no symmetry could hold it. That relaxation gained 0.05 eV for the lone Nb on O2, but a later run or check failed there, so the results above leave that out. A lower form may still have been missed. Zero-point motion and the entropy of vibrations are left out.", "The remaining notes are on the crystal's structure and ground state.", "The crystal lies 6 meV per atom above another structure of this formula, one from the Materials Project in space group Pnma.", "The Ru ions lie on a symmetry axis and, by a rough count from the net moment, may have their d level partly filled, and no run started from a Jahn–Teller distortion that alternates from ion to ion. So r²SCAN could have missed a gap that needs such a distortion, or an order of the orbitals or charges.", "The ground state leaves out spin–orbit coupling, which is strong on Ru, and can change or remove the moments, and with them the order and any gap."]}, "run_times": {"this_property": ["Choice of a supercell: 2 s on 16 vCPUs (AMD EPYC).", "r²SCAN single point, 19 runs (spin-polarised): from 26 s (10 atoms, 1,296 k-points) to 13 min (60 atoms, 216 k-points) on 16 vCPUs, summing to 76 min.", "r²SCAN single point, 4 runs (60 atoms, 216 k-points, spin-polarised): 7.0 to 9.7 min each on 32 vCPUs (AMD EPYC), summing to 32 min.", "r²SCAN relaxation in a fixed cell, 14 runs (60 atoms, 3×3×3 k-mesh, spin-polarised): from 84 s (5 steps) to 11 min (25 steps) on 16 vCPUs (AMD EPYC), summing to 59 min.", "Together these used 53 vCPU-hours.", "Its runs, timed or not, include those on the perfect crystal, but not any shared ones behind its elements' energies and its competing phases."]}}